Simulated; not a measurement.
{"formula": "CaCu2F9", "space_group": "P321", "property": "surface energy and band edges", "of": {"face": "(0 1 -1 2)", "termination": "CuF2, with F at 0.42 Å beneath it as cut"}, "method": {"name": "r²SCAN on a slab, with HSE06 for the band edges that are marked so", "program": "dft", "known_error": "Magnets with a gap are untested, and on ten faces of other crystals ionisation energies were on average 0.8 eV too low in r²SCAN and 0.4 eV off in HSE06, and up to 1.7 and 1.1 too low."}, "notes": ["Those differ slightly, which adds to the error of any difference between the runs, and can by itself fail a check.", "The slab was started in the crystal's magnetic order, and no other was tried at the face.", "The moments are sizes, for each element's outermost atoms, however deep those lie. Each is within a sphere whose radius is about 0.4 of its atom's shortest bond, so a change in that bond at the face changes the value by that alone.", "The cut breaks 7.3 Cu–F (1.87 to 1.95 Å) and 3.6 Ca–F (2.28 Å) bonds per nm², for the two new faces together.", "The slab's atoms weren't shaken in DFT, so any distortion that orders the orbitals at the face may have been missed. In our tests with a U on six faces whose ions have a choice of orbitals, shaking lowered two surface energies, by 12 and 23%.", "The slab is bare and stoichiometric. A learned potential (PET-OMat) chose its cut and starting positions, from which r²SCAN relaxed it, with its middle held. A reconstruction may have been missed.", "The remaining notes are on the crystal's structure and ground state.", "r²SCAN can choose the wrong magnetic order, or give one to a crystal that really has none."], "caution": "Some of these results are doubtful; see the notes after them.", "values": {"surface_energy_J_per_m2": 0.36, "ionisation_energy_eV": 9.29, "electron_affinity_eV": 9.03, "ionisation_energy_hse06_eV": 10.07, "electron_affinity_hse06_eV": 9.25, "gap_at_face_eV": 0.26, "tensile_surface_stress_averaged_over_directions_N_per_m": -0.4, "outer_atoms_move_out_from_slab_middle_A": {"F": {"least": -1.44, "greatest": 0.28}, "Cu": -0.52}, "moment_within_spheres_of_topmost_atoms_μB": {"Cu": 0.0}, "their_moment_within_spheres_in_the_crystal_μB": {"Cu": 0.86}}, "structure": {"cell": {"a": 4.911, "c": 7.19}, "sites": [["Ca", "1a", 0, 0, 0], ["Cu", "2d", "1/3", "2/3", 0.3521], ["F", "3f", 0.6365, 0, 0.5], ["F", "6g", 0.0352, 0.365, 0.2032]], "relaxed_in": "r²SCAN", "starting_structure": "a calculated one, made by putting other elements into a structure from the Materials Project or the Crystallography Open Database and relaxing it with the learned potential PET-OMat", "slab": {"atoms": 72, "thickness_A": 16.4, "surface_cell": {"a": 5.0, "b": 10.97, "gamma": 90.0}}}, "ground_state": {"method": "r²SCAN", "program": "dft", "energy_above_hull_meV_per_atom": 77, "magnetic_order": "antiferromagnetic"}, "notes_on_the_results": {"notes": ["The electron affinity lies outside the usual range, so it may be wrong.", "Relaxing moves F atoms by up to 2.8 Å, so the values are of a face that has rearranged, and may no longer end as it was cut.", "The remaining notes are on the crystal's structure and ground state.", "In its magnetic order, a distortion strains the crystal by up to 2.0% and shifts atoms by up to 0.06 Å, which is averaged out in the structure that is given.", "Without a U, the gap in r²SCAN of a compound with moments on an open d shell can be several times too narrow."]}, "run_times": {"this_property": ["The learned potential PET-OMat, first guess at the structure, which DFT may not use (24 atoms): 11 s on 4 vCPUs (AMD EPYC).", "The learned potential PET-OMat, screening and relaxations of candidate slabs, 4 runs: from 86 s (at most 96 atoms, 1 face) to 7.1 min (at most 200 atoms, 6 faces) on 16 vCPUs (Intel Xeon), summing to 18 min.", "r²SCAN relaxation in a fixed cell, 10 runs (spin-polarised, cell with vacuum): from 91 s (48 atoms, 15 k-points, 6 steps) to 33 min (120 atoms, 20 k-points, 11 steps) on 16 vCPUs, summing to 90 min.", "r²SCAN single point, 18 runs (spin-polarised): from 31 s (48 atoms, 8 k-points, cell with vacuum) to 28 min (120 atoms, 42 k-points, cell with vacuum) on 16 vCPUs, summing to 1.8 h.", "r²SCAN single point with band energies, 4 runs (spin-polarised): from 8 s (24 atoms, 45 k-points, bands at 1 k-point) to 40 min (120 atoms, 42 k-points, bands at 17 k-points, cell with vacuum) on 16 vCPUs, summing to 43 min.", "HSE06 single point with band energies, 2 runs (24 atoms, 45 k-points, bands at 3 k-points, spin-polarised): 1.9 to 2.4 min each on 16 vCPUs (Intel Xeon).", "PBEsol+U single point, 5 runs (24 atoms, 12 k-points, spin-polarised): 13 to 33 s each on 4 vCPUs (AMD EPYC), summing to 1.9 min.", "PBEsol+U search for the lowest filling of the orbitals (24 atoms, 12 k-points, spin-polarised, light settings): 81 s on 4 vCPUs (AMD EPYC).", "PBEsol+U single point (24 atoms, 12 k-points, spin-polarised): 19 s on 4 vCPUs (AMD EPYC).", "HSE06 single point with band energies (24 atoms, 45 k-points, bands at 7 k-points, spin-polarised): 3.3 min on 16 vCPUs (AMD EPYC).", "HSE06 single point (48 atoms, 8 k-points, spin-polarised, cell with vacuum): 3.6 min on 16 vCPUs (AMD EPYC).", "HSE06 single point, 2 runs (72 atoms, 9 k-points, spin-polarised, cell with vacuum): 16 to 36 min each on 32 vCPUs (Intel Xeon).", "Together these used 100 vCPU-hours.", "These runs were for 4 cuts of its faces together."]}}